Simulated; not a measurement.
{"property": "core-level binding energies and their shifts (XPS)", "surface": "bare Si(111), with adatoms and rest atoms (2×2)", "species": "SiMe3Cl (chlorotrimethylsilane), after a reaction on the surface. It is split into C3H9Si (bonded to the surface's Si) and Cl (bonded to the surface's Si). Within the adsorbate 1 Si–Cl bond opened.", "structure_from": "r²SCAN+rVV10 in our DFT code relaxed it, after a search with a learned potential. That search was for the whole adsorbate and met this product on the way, so other products may lie lower, and the barrier to it wasn't calculated. In that functional it lies at -2.02 eV from the clean slab and the free adsorbate.", "series": ["Core levels of the products of the adsorption of SiMe3Cl on Si(111), changing how the surface is ended"], "slab": "The slab was cut from the bulk crystal, with 3 bilayers, adatoms on T4 sites and an H-capped back. The lowest bilayer and its H are held. Here its cell has 76 Si, 21 H, 3 C and Cl in all, on 1.54 nm², which makes 0.65 of the added species per nm². The (2×2) pattern is a model of the real face's larger 7×7 reconstruction.", "definition": "A binding energy is the energy that takes one electron out of that atom's core shell, with the other electrons relaxed and the nuclei held, as in the main line of an X-ray photoelectron spectrum (XPS). It counts from the clean face's vacuum level, with the substrate's own lines held where they are on the clean face, as spectra are aligned in practice. A measured spectrum counts from the sample's Fermi level, and so lies several eV lower, so it's the distances between the lines here, the substrate's included, that compare with one. A shift is this line less the other, so that a positive one is a higher binding energy. Its initial-state part is the change in the depth of the shell's Kohn–Sham level without a hole, and its final-state part is the rest, which is negative where the hole is better screened. Satellites, multiplets and vibrations are left out.", "method": "Plane-wave PAW DFT in VASP 6.6.1, in r²SCAN, HSE06 and PBEsol, all on that one structure, with a cutoff of 450 eV, real-space projectors, Gaussian smearing of 0.05 eV, a shifted 2×2 mesh, and the Coulomb kernel cut off across the vacuum. The PAW files are Si_GW, H, C and Cl_GW. Each energy is the difference of two self-consistent total energies, with and without the hole (ΔSCF). The hole is spherical and has no spin, and the rest of the core is frozen. The runs have no spin. The electron leaves the slab. Our own classical correction turns the thin slab, with a hole in every cell, into a thick solid with one hole. It treats the hole as a charge in a layered dielectric (after Komsa and Pasquarello, Phys. Rev. Lett. 110, 095505, 2013), whose permittivity is the slab's own answer to a field in r²SCAN. With a hole the bands' fillings are held, with few or no empty bands, so VASP's warnings of too few bands and of their order are expected. The energy is minimised until a step gains under 3 meV, or for at most 16 steps (twice, if those still gain over 30), in PBEsol from the ground state's orbitals, and then in each other functional from the last one's. That aims at the state which grows out of the ground state, though where the hole pulls an empty level down, electrons can drift into it. HSE06 took one point of that mesh, plus r²SCAN's change from there to the whole mesh. Charges are Bader's, from critic2, and count the hole's own. They're only a rough guide to a shift, since a hole makes its atom's basin swell, and the border between two atoms of one element moves easily. So a species' gain of Bader electrons overstates what the hole draws from the slab, most of all where its atom is bonded to the surface. A bond here is a distance within about 0.4 Å of the sum of two covalent radii. For H that is 0.3 Å, so a line's fragment may be named without an H that bridges to the surface.", "scale": "The calculation gives only differences, so each functional is made to match one measured line of each element, which no shift depends on: Si 2p3/2 at 107.1 eV in SiH4 gas (our estimate from the 107.3 eV that Ozaki et al., 2016 give for Si 2p, which we take for the doublet's centre); Cl 2p3/2 at 207.39 eV in HCl gas (as given by Beach, 1985); C 1s at 290.84 eV in CH4 gas (as given by Wang and Chong, 2025).", "known_errors": "Our lab check was on bare and ended faces of Si, Ge, diamond and SiC, small organic molecules on Si and Ge, and bare III–V faces. r²SCAN missed 31 measured shifts between two lines of one element in one sample by 0.12 eV on average, or 25% of their mean size (HSE06 by 0.12 eV and PBEsol by 0.14 eV), and by 0.6 at most, and had the right sign in 24 of the 25 of 0.2 eV or more. It missed 6 distances between lines of unlike elements by 0.17 eV on average, or 0.06% (HSE06 by 0.16 eV and PBEsol by 0.24 eV), and by 0.3 at most. In a change of those from one species or surface to another it missed by 0.23 eV, or 25% of the changes' mean size. That met our own marks. It had no case like this one, with such a species on this sort of substrate, so these values' errors may be larger. On the molecules by which we chose the PAW files, r²SCAN's shifts differed on average from those of all-electron PySCF, whose whole core relaxes, by 0.18 eV for Si (7%; 6 molecules; 0.11 eV in the final-state part alone), 0.09 eV for Cl (3%; 7 molecules; 0.03 eV in the final-state part alone) and 0.05 eV for C (1%; 10 molecules; 0.03 eV in the final-state part alone). In tests on a few insulators and semiconductors, a line moved by 0.03 eV on average and 0.16 at most with the holes twice as far apart, at the same coverage (21 holes, in PBEsol); by 0.03 eV on average and 0.10 at most with a thicker slab (9 holes, in PBEsol); by 0.01 eV on average and 0.08 at most with a finer k-mesh (15 holes, in PBEsol); by 0.03 eV on average and 0.13 at most with a cutoff of 600 eV and exact projectors (9 holes, in r²SCAN). No shift of a surface species from a free molecule was checked against measurements, and such a one also has the error of the face's vacuum level. The lines are for this coverage, and include the field of the species in the other cells. In three PBEsol tests outside metals, a quarter of the coverage moved a line by 0.14 to 0.37 eV, or 14 to 27% of the species' change to the vacuum level. A line also depends on its structure: bonds 0.02 Å shorter moved one molecule's Hf 4f by 0.22 eV.", "substrate": {"about": "Its own lines are of a hole on one atom near the clean slab's middle, which is only 4 Å under its outermost atoms, moved by their initial-state shifts to the mean of that element's atoms there.", "binding_energy_eV": {"Si 2p3/2": {"r²SCAN": 104.08, "HSE06": 104.1, "PBEsol": 104.23}}, "electronic_permittivity_in_the_slab's_middle_in_r²SCAN": 14.3, "change_of_the_vacuum_level_from_the_clean_face's_in_r²SCAN_eV": -0.13}, "lines": [{"line": "Si 2p3/2", "atom": "Si1", "which_is": "Si in C3H9Si, bonded to 3 C, and to Si of the surface", "atoms_like_it_with_itself": 1, "bond_lengths_ang": {"C": [1.87, 1.87, 1.87], "surface Si": [2.39]}, "height_over_the_clean_face's_outermost_heavy_atom_ang": 1.4, "binding_energy_eV": {"r²SCAN": 104.61, "HSE06": 104.6, "PBEsol": 104.63}, "shifts": [{"from": "the substrate's own line", "eV": {"r²SCAN": 0.53, "HSE06": 0.5, "PBEsol": 0.41}, "initial-state_part_in_r²SCAN_eV": -0.52, "final-state_part_in_r²SCAN_eV": 1.05}, {"from": "free SiMe3Cl's Si bonded to 3 C and Cl", "eV": {"r²SCAN": -2.3, "HSE06": -2.35, "PBEsol": -2.26}, "initial-state_part_in_r²SCAN_eV": -0.24, "final-state_part_in_r²SCAN_eV": -2.06}], "in_r²SCAN": {"bader_charge_without_and_with_the_hole_e": [2.33, 1.03], "species'_gain_of_bader_electrons_with_the_hole": 0.96, "correction_for_the_hole's_images_already_included_eV": 2.14}}, {"line": "Cl 2p3/2", "atom": "Cl2", "which_is": "Cl, bonded to Si of the surface", "atoms_like_it_with_itself": 1, "bond_lengths_ang": {"surface Si": [2.08]}, "height_over_the_clean_face's_outermost_heavy_atom_ang": 2.3, "binding_energy_eV": {"r²SCAN": 203.8, "HSE06": 203.72, "PBEsol": 203.78}, "shifts": [{"from": "free SiMe3Cl's Cl bonded to Si", "eV": {"r²SCAN": -1.52, "HSE06": -1.58, "PBEsol": -1.55}, "initial-state_part_in_r²SCAN_eV": 0.73, "final-state_part_in_r²SCAN_eV": -2.25}], "in_r²SCAN": {"bader_charge_without_and_with_the_hole_e": [-0.76, -0.04], "species'_gain_of_bader_electrons_with_the_hole": 0.25, "correction_for_the_hole's_images_already_included_eV": 2.16}}, {"line": "C 1s", "atom": "C3", "which_is": "C in C3H9Si, bonded to 3 H and Si", "atoms_like_it_with_itself": 3, "bond_lengths_ang": {"H": [1.09, 1.09, 1.09], "Si": [1.87]}, "height_over_the_clean_face's_outermost_heavy_atom_ang": 2.0, "binding_energy_eV": {"r²SCAN": 288.65, "HSE06": 288.63, "PBEsol": 288.66}, "shifts": [{"from": "free SiMe3Cl's C bonded to 3 H and Si", "eV": {"r²SCAN": -1.5, "HSE06": -1.54, "PBEsol": -1.54}, "initial-state_part_in_r²SCAN_eV": 0.22, "final-state_part_in_r²SCAN_eV": -1.72}], "in_r²SCAN": {"bader_charge_without_and_with_the_hole_e": [-0.74, -1.43], "species'_gain_of_bader_electrons_with_the_hole": 0.48, "range_of_the_like_atoms'_initial-state_shifts_from_this_one_eV": [0.0, 0.06], "correction_for_the_hole's_images_already_included_eV": 2.26}}, {"line": "Si 2p3/2", "atom": "Si4", "which_is": "surface Si bonded to 3 Si, and to Si of the species", "atoms_like_it_with_itself": 1, "bond_lengths_ang": {"Si": [2.34, 2.34, 2.34], "species Si": [2.39]}, "height_over_the_clean_face's_outermost_heavy_atom_ang": -1.0, "binding_energy_eV": {"r²SCAN": 103.92, "HSE06": 103.98, "PBEsol": 104.08}, "shifts": [{"from": "the substrate's own line", "eV": {"r²SCAN": -0.15, "HSE06": -0.12, "PBEsol": -0.15}, "initial-state_part_in_r²SCAN_eV": -0.31, "final-state_part_in_r²SCAN_eV": 0.16}], "in_r²SCAN": {"bader_charge_without_and_with_the_hole_e": [0.04, -1.55], "correction_for_the_hole's_images_already_included_eV": 1.89}}, {"line": "Si 2p3/2", "atom": "Si5", "which_is": "surface Si bonded to 3 Si, and to Cl of the species", "atoms_like_it_with_itself": 1, "bond_lengths_ang": {"Si": [2.45, 2.46, 2.46], "species Cl": [2.08]}, "height_over_the_clean_face's_outermost_heavy_atom_ang": 0.2, "binding_energy_eV": {"r²SCAN": 105.1, "HSE06": 105.16, "PBEsol": 105.14}, "shifts": [{"from": "the substrate's own line", "eV": {"r²SCAN": 1.03, "HSE06": 1.05, "PBEsol": 0.91}, "initial-state_part_in_r²SCAN_eV": 1.04, "final-state_part_in_r²SCAN_eV": -0.01}], "in_r²SCAN": {"bader_charge_without_and_with_the_hole_e": [0.7, -0.22], "correction_for_the_hole's_images_already_included_eV": 1.87}}], "agreement_of_the_functionals": {"shifts_whose_sign_they_agree_on": 6, "shifts_whose_sign_they_disagree_on": 0, "their_mean_span": "0.08 eV, or 7% of the shifts' mean size"}, "clean_face's_top_atoms'_binding_energies_in_r²SCAN_eV": ["Si bonded to 4 Si, 0.0 Å deep: 104.58", "Si bonded to 3 Si, 0.7 Å deep: 103.16", "Si bonded to 4 Si, 1.3 Å deep: 104.15", "Si bonded to 4 Si, 1.8 Å deep: 104.14"], "structure": {"about": "In Å, with z along the outward normal. The atoms with lines are numbered, and the rest of the species and the slab's nearest atoms follow.", "cell_ang": [[13.315, 0.0, 0.0], [-6.657, 11.531, 0.0], [0.0, 0.0, 23.0]], "atoms": ["Si1 0.00 0.00 0.00", "Cl2 2.23 3.87 0.90", "C3 -0.89 1.52 0.62", "Si4 0.01 0.01 -2.39", "Si5 2.24 3.87 -1.18", "C -0.89 -1.53 0.61", "H -0.85 -1.56 1.71", "H -1.94 -1.55 0.31", "H -0.42 -2.45 0.25", "H -0.88 1.54 1.71", "H -0.42 2.45 0.28", "H -1.94 1.54 0.30", "C 1.77 -0.01 0.62", "H 2.32 0.87 0.30", "H 1.77 -0.02 1.71", "H 2.31 -0.90 0.28", "Si 2.20 0.04 -3.20", "Si -1.06 1.93 -3.20", "Si -1.09 -1.89 -3.22", "Si 3.24 5.61 -2.58", "Si 0.21 3.88 -2.58", "Si 3.26 2.12 -2.58", "Si 2.23 3.85 -3.80", "Si 0.12 -3.88 -2.65", "Si 3.29 -2.03 -2.65", "Si -3.40 1.84 -2.65", "Si -3.42 -1.84 -2.65", "Si 2.24 -3.86 -1.37", "Si -4.46 0.00 -1.37"]}, "run_times": ["the ground state of a slab in VASP, in PBEsol and then r²SCAN, with its answer to a field (101 atoms): 875 s on 16 vCPUs (Intel Xeon).", "the ground state of a slab in VASP, in PBEsol and then r²SCAN and then HSE06 (101 atoms): 907 s on 16 vCPUs (Intel Xeon).", "a core hole of a slab in VASP, in PBEsol and then r²SCAN, 5 runs (101 atoms): 329 to 482 s each on 16 vCPUs (AMD EPYC, Intel Xeon).", "a core hole of a slab in VASP, in PBEsol and then r²SCAN and then HSE06, 5 runs (101 atoms): 526 to 993 s each on 16 vCPUs (AMD EPYC, Intel Xeon)."]}